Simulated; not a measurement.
{"material": "amorphous SiO₂/largely crystalline HfO₂ with an oxide layer of 75% Li and 25% Ta", "family": "dipole layers between amorphous silica and largely crystalline hafnia", "design": {"dopant": "Ta", "codopant": "Li", "share": 75}, "added_cations_1e14_per_cm2": {"Li": 5.44, "Ta": 1.81}, "method": "Learned potentials made this structure. NEP89 quenched the two films, and PET-MAD relaxed them, and then, with every mass set to 25 u, melted the middle of the stack at 5000 K, held it at 3200 K for 4.5 ps, cooled it to 1400 K in 9 ps and then to 100 K, and relaxed it. r²SCAN at 500 eV (PAW, Γ point, dipole correction) then relaxed it for up to 12 steps, towards 0.12 eV/Å. Atoms tagged 0 stayed where the potentials put them, and those tagged 2 moved as one body. The undoped stacks' and crystalline oxides' values were calculated beforehand in the DFT code, with the same PAW files. A threshold shift is the vacuum step of a blank, which is the same stack with a layer of HfO₂, less this stack's.", "check_against_measurements": "This method missed its check: for six elements, differences between mean shifts were 0.32 V off, where 0.25 was allowed and predicting no change gives 0.44. That supports a large change's direction, and not its size. The other quantities are unchecked. No measured shift was compared for Li.", "limits": "There is no silicon channel, gate metal or fixed charge, and the layer was put at the interface by hand. The potentials have no explicit long-range electrostatics. PET-MAD's energies favour large dipoles more than r²SCAN's do, so it probably exaggerates differences between layers. The slab's free faces can set its gap. The melt's height is fixed by an assumed volume for each oxide, which the added thickness mostly repeats.", "note": "This is one small glass. Its step scatters from glass to glass by 0.6 to 1.2 V, depending on the layer, so only the mean of many is a prediction. A state's shares are as the DFT code divides it among the atoms, and another division would give other shares.", "zero_of_the_shifts": "The blank only adds HfO₂ to HfO₂, which should shift nothing, yet its vacuum step lies 0.26 ± 0.05 V from that of the stack with no layer, for an unknown cause. So the zero of these shifts is unsure by about that much, and those from the blank were mostly more negative than the measured ones.", "threshold_shift_of_all_cells_V": {"mean": -0.899, "standard_error": 0.077, "cells": 127, "mean_from_the_stack_with_no_layer": -0.644}, "r2SCAN": {"vacuum_step_hafnia_less_silica_eV": -1.753, "slab_gap_eV": 1.974, "highest_filled_state_shares": {"Si": 0.04, "O": 0.93, "Hf": 0.0, "Li": 0.03, "Ta": 0.0}, "lowest_empty_state_shares": {"Si": 0.0, "O": 0.43, "Hf": 0.56, "Li": 0.0, "Ta": 0.01}, "threshold_shift_V": 0.209, "largest_force_left_eV_per_angstrom": 0.558, "dopants": {"Li": {"effective_coordination_number": 3.2, "oxygen_bond_angstrom": 1.94, "share_of_its_oxygens_on_Si": 0.42, "share_of_its_oxygens_on_Hf": 0.68}, "Ta": {"effective_coordination_number": 4.83, "oxygen_bond_angstrom": 1.952, "share_of_its_oxygens_on_Si": 0.09, "share_of_its_oxygens_on_Hf": 0.91}}, "Si_O_Si_bridges": 44, "oxygens_on_one_Si": 8, "O_O_bonds": 0}, "structure_from_the_learned_potentials": {"cell_angstrom": [10.5, 10.5, 28.0], "elements": "Si O Si Si Si O O O O Si O O Si O O O O O Si O O Si O O Si Si O Si O Si O O O O Si O O Si O Si O O O Si Si O Si Si Si O Si O O O Si O O O O O O O O Si O O O O O Si O O Hf O Hf O O O O O O Hf O O O Hf Hf O Hf O O Hf Hf Hf O O Hf O Hf O O Hf Hf Hf O Hf O O O Hf O O Hf Hf Hf O O O O O O Hf O O Hf O O O O O O O O O O Hf O O Hf Hf O O O O Li O O Li Li Li Ta Li O O O Ta O O O Li", "tags": "0000100111000100000111001101100111011011100001101100001110011011110010002212121222122121222221112111211221222211221221211221112222211111121111111111111111111111", "positions_angstrom": [[8.664, 9.329, 6.214], [10.185, 8.838, 6.153], [7.684, 6.596, 6.067], [7.259, 2.282, 8.493], [6.558, 9.866, 13.13], [2.057, 10.131, 6.135], [5.978, 1.662, 7.699], [2.769, 5.165, 11.134], [10.309, 6.366, 14.096], [2.832, 2.412, 9.031], [9.453, 3.037, 5.22], [3.985, 9.291, 7.61], [4.941, 5.082, 6.24], [9.081, 10.185, 11.075], [10.035, 4.465, 7.469], [1.264, 8.725, 8.199], [8.048, 9.364, 7.734], [1.68, 3.224, 8.266], [7.469, 8.053, 8.534], [2.533, 9.902, 11.792], [3.647, 7.278, 9.653], [1.711, 10.234, 13.159], [6.226, 5.941, 5.724], [8.746, 0.332, 5.604], [5.334, 4.337, 9.108], [4.004, 6.187, 10.863], [8.416, 2.32, 7.378], [8.281, 1.074, 11.269], [4.248, 3.158, 9.194], [5.539, 1.998, 6.154], [4.389, 0.881, 5.883], [7.381, 8.682, 12.416], [8.039, 7.956, 10.02], [7.643, 1.49, 9.853], [3.386, 0.126, 6.925], [2.16, 2.562, 10.531], [0.594, 4.787, 9.968], [2.026, 5.938, 6.088], [7.118, 0.764, 12.411], [4.117, 10.335, 11.545], [6.834, 3.767, 8.98], [6.88, 1.986, 5.231], [7.811, 8.13, 5.466], [4.512, 8.522, 8.912], [0.859, 4.606, 8.383], [9.247, 2.225, 11.852], [10.433, 2.465, 12.945], [1.22, 8.806, 6.577], [1.624, 4.026, 11.022], [5.273, 5.293, 10.404], [9.922, 4.499, 5.84], [8.8, 5.603, 5.445], [1.813, 5.718, 7.689], [5.887, 7.891, 8.393], [10.224, 7.874, 13.583], [0.937, 3.684, 12.437], [4.344, 1.38, 11.843], [4.932, 5.23, 7.844], [3.539, 5.602, 5.622], [9.787, 7.854, 12.019], [0.79, 1.08, 13.032], [0.9, 5.006, 5.324], [4.631, 9.627, 10.143], [8.587, 8.667, 11.336], [5.0, 9.619, 12.777], [6.616, 9.856, 14.738], [4.967, 3.49, 5.93], [1.839, 7.519, 5.835], [0.934, 8.922, 13.703], [8.409, 1.913, 5.807], [7.998, 6.759, 7.682], [3.024, 1.074, 8.168], [6.269, 5.254, 21.254], [7.38, 3.504, 20.963], [3.887, 8.781, 18.558], [10.102, 0.001, 20.766], [10.377, 10.1, 16.824], [7.711, 1.755, 22.777], [4.552, 4.88, 14.88], [4.902, 1.751, 22.729], [10.101, 3.497, 20.762], [3.604, 0.001, 22.352], [1.323, 1.872, 18.978], [2.132, 0.0, 20.96], [7.382, 0.006, 20.964], [0.254, 5.399, 17.65], [1.017, 1.751, 21.243], [9.071, 8.387, 14.692], [1.019, 8.751, 21.245], [2.46, 8.752, 22.775], [2.46, 1.754, 22.769], [8.856, 3.501, 22.35], [1.019, 5.25, 21.244], [7.77, 3.614, 18.733], [6.145, 5.215, 19.151], [7.057, 6.178, 13.917], [6.27, 8.755, 21.252], [4.346, 6.858, 12.262], [5.152, 6.573, 14.026], [7.302, 6.923, 16.734], [4.853, 0.004, 20.77], [4.048, 5.255, 19.001], [8.508, 10.004, 15.97], [8.856, 0.003, 22.352], [7.713, 5.252, 22.78], [7.915, 7.22, 18.531], [10.154, 1.752, 22.722], [4.903, 5.253, 22.728], [2.131, 7.001, 20.962], [6.266, 1.754, 21.253], [1.816, 5.094, 18.971], [2.958, 1.417, 16.628], [3.605, 7.0, 22.354], [3.602, 3.501, 22.353], [6.666, 0.054, 18.449], [10.099, 7.0, 20.762], [4.903, 8.751, 22.725], [9.286, 4.79, 16.076], [2.46, 5.251, 22.774], [8.867, 5.312, 18.782], [2.901, 9.05, 16.776], [8.859, 7.002, 22.353], [7.713, 8.758, 22.779], [9.852, 7.35, 17.85], [0.961, 8.566, 17.35], [7.305, 0.949, 16.779], [4.852, 7.002, 20.769], [10.154, 5.249, 22.719], [4.852, 3.501, 20.77], [2.132, 3.503, 20.957], [10.155, 8.746, 22.721], [4.933, 10.229, 17.502], [4.535, 8.077, 15.088], [9.057, 1.104, 14.996], [8.134, 9.273, 17.939], [8.456, 6.39, 15.208], [9.169, 2.63, 17.647], [7.381, 7.005, 20.969], [5.345, 3.297, 15.758], [4.303, 10.145, 15.486], [2.793, 0.084, 14.282], [4.032, 3.764, 17.671], [6.626, 1.898, 19.211], [6.056, 8.611, 19.17], [10.262, 1.042, 18.233], [1.887, 8.759, 19.104], [1.354, 6.697, 16.573], [1.741, 7.343, 9.082], [3.447, 1.74, 13.502], [3.189, 7.155, 16.221], [8.545, 2.781, 15.727], [5.822, 2.048, 12.983], [1.189, 3.804, 16.603], [4.019, 6.894, 17.988], [9.907, 3.205, 14.276], [2.297, 2.725, 17.644], [7.041, 3.132, 14.598], [4.852, 1.636, 14.81], [6.908, 3.683, 16.967], [0.462, 4.7, 14.732]]}, "structure_after_r2SCAN": {"cell_angstrom": [10.5, 10.5, 28.0], "elements": "Si O Si Si Si O O O O Si O O Si O O O O O Si O O Si O O Si Si O Si O Si O O O O Si O O Si O Si O O O Si Si O Si Si Si O Si O O O Si O O O O O O O O Si O O O O O Si O O Hf O Hf O O O O O O Hf O O O Hf Hf O Hf O O Hf Hf Hf O O Hf O Hf O O Hf Hf Hf O Hf O O O Hf O O Hf Hf Hf O O O O O O Hf O O Hf O O O O O O O O O O Hf O O Hf Hf O O O O Li O O Li Li Li Ta Li O O O Ta O O O Li", "tags": "0000100111000100000111001101100111011011100001101100001110011011110010002212121222122121222221112111211221222211221221211221112222211111121111111111111111111111", "positions_angstrom": [[8.664, 9.329, 6.214], [10.185, 8.838, 6.153], [7.684, 6.596, 6.067], [7.259, 2.282, 8.493], [6.727, 9.861, 13.061], [2.057, 10.131, 6.135], [5.978, 1.662, 7.699], [2.768, 5.186, 11.113], [10.438, 6.381, 13.945], [2.836, 2.412, 9.026], [9.453, 3.037, 5.22], [3.985, 9.291, 7.61], [4.941, 5.082, 6.24], [9.172, 10.195, 10.965], [10.035, 4.465, 7.469], [1.264, 8.725, 8.199], [8.048, 9.364, 7.734], [1.68, 3.224, 8.266], [7.469, 8.053, 8.534], [2.679, 9.964, 11.77], [3.638, 7.289, 9.635], [1.862, 10.278, 13.138], [6.226, 5.941, 5.724], [8.746, 0.332, 5.604], [5.339, 4.334, 9.1], [4.006, 6.199, 10.835], [8.416, 2.32, 7.378], [8.39, 1.08, 11.212], [4.25, 3.16, 9.173], [5.539, 1.998, 6.154], [4.389, 0.881, 5.883], [7.531, 8.67, 12.353], [8.099, 7.936, 9.991], [7.686, 1.502, 9.837], [3.386, 0.126, 6.925], [2.191, 2.562, 10.535], [0.586, 4.766, 9.97], [2.026, 5.938, 6.088], [7.248, 0.756, 12.358], [4.254, 10.375, 11.512], [6.839, 3.768, 8.978], [6.88, 1.986, 5.231], [7.811, 8.13, 5.466], [4.512, 8.522, 8.912], [0.859, 4.606, 8.383], [9.354, 2.228, 11.804], [10.504, 2.438, 12.942], [1.22, 8.806, 6.577], [1.643, 4.026, 11.012], [5.272, 5.295, 10.393], [9.922, 4.499, 5.84], [8.8, 5.603, 5.445], [1.813, 5.718, 7.689], [5.887, 7.891, 8.393], [10.419, 7.9, 13.463], [0.993, 3.682, 12.443], [4.522, 1.415, 11.752], [4.932, 5.23, 7.844], [3.539, 5.602, 5.622], [9.985, 7.914, 11.896], [0.871, 1.064, 13.013], [0.9, 5.006, 5.324], [4.738, 9.604, 10.144], [8.724, 8.671, 11.256], [5.13, 9.674, 12.8], [6.816, 9.787, 14.669], [4.967, 3.49, 5.93], [1.839, 7.519, 5.835], [1.156, 8.903, 13.642], [8.409, 1.913, 5.807], [7.998, 6.759, 7.682], [3.024, 1.074, 8.168], [6.593, 5.51, 21.106], [7.704, 3.76, 20.816], [4.086, 9.125, 18.405], [10.426, 0.258, 20.618], [10.591, 10.294, 16.598], [8.035, 2.011, 22.63], [4.588, 4.712, 14.749], [5.226, 2.007, 22.582], [10.425, 3.753, 20.614], [3.928, 0.257, 22.205], [1.602, 2.15, 18.812], [2.456, 0.256, 20.813], [7.706, 0.262, 20.816], [0.347, 5.651, 17.465], [1.341, 2.007, 21.095], [9.264, 8.44, 14.547], [1.343, 9.007, 21.098], [2.784, 9.008, 22.627], [2.784, 2.01, 22.621], [9.181, 3.757, 22.203], [1.343, 5.506, 21.096], [7.941, 3.844, 18.518], [6.433, 5.572, 19.001], [7.091, 6.136, 13.802], [6.594, 9.011, 21.104], [4.37, 6.882, 12.222], [5.182, 6.419, 13.942], [7.555, 7.165, 16.57], [5.177, 0.26, 20.622], [4.362, 5.667, 18.973], [8.724, 10.057, 15.799], [9.18, 0.26, 22.205], [8.037, 5.508, 22.632], [8.112, 7.447, 18.383], [10.478, 2.008, 22.574], [5.227, 5.509, 22.58], [2.455, 7.257, 20.814], [6.59, 2.01, 21.105], [1.999, 5.238, 18.77], [3.497, 2.257, 16.525], [3.929, 7.256, 22.206], [3.926, 3.757, 22.205], [6.896, 0.287, 18.269], [10.424, 7.256, 20.614], [5.227, 9.007, 22.577], [9.375, 4.965, 15.994], [2.784, 5.507, 22.626], [9.062, 5.55, 18.639], [3.118, 9.285, 16.628], [9.183, 7.258, 22.206], [8.037, 9.014, 22.631], [10.074, 7.615, 17.793], [1.162, 8.784, 17.201], [7.559, 1.134, 16.58], [5.176, 7.258, 20.621], [10.479, 5.505, 22.571], [5.176, 3.758, 20.622], [2.456, 3.759, 20.809], [10.479, 9.003, 22.574], [5.194, 10.431, 17.26], [4.696, 7.985, 14.977], [9.085, 1.101, 14.702], [8.357, 9.502, 17.813], [8.549, 6.454, 15.006], [9.319, 2.813, 17.522], [7.705, 7.261, 20.821], [5.281, 3.182, 15.783], [4.574, 10.082, 15.239], [2.931, 0.168, 14.262], [4.308, 4.264, 17.658], [6.876, 2.116, 19.061], [6.283, 8.876, 19.026], [10.543, 1.343, 17.981], [2.093, 9.044, 18.953], [1.513, 6.944, 16.416], [1.744, 7.34, 9.065], [3.67, 1.768, 13.426], [3.354, 7.318, 16.16], [8.55, 2.763, 15.589], [6.066, 2.12, 13.014], [1.326, 4.079, 16.466], [4.22, 7.235, 17.9], [9.998, 3.212, 14.271], [2.495, 3.312, 17.666], [7.095, 3.144, 14.498], [5.119, 1.516, 14.646], [6.96, 3.77, 16.834], [0.599, 4.711, 14.563]]}, "run_times": ["melt and quench of 2 cells with the learned potential PET-MAD, 64 runs (160 atoms): 2,686 to 5,239 s each on 4 vCPUs (AMD EPYC, Intel Xeon).", "r²SCAN relaxation, 127 runs (160 atoms): 99 to 911 s each on 16 vCPUs (AMD EPYC, Intel Xeon).", "HSE06 single point, 3 runs (160 atoms): 622 to 738 s each on 16 vCPUs (Intel Xeon)."]}